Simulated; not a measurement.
{"material": "amorphous Hf₆₈Zr₂₃Al₉ oxide", "nominal_atomic_percent": {"Al": 3.05, "Hf": 23.01, "O": 66.16, "Zr": 7.78}, "how_its_cells_were_made": "The learned potential PET-MAD-S 1.6 cooled 6 melts of about 100 atoms (starting temperature 4200 to 4500 K) at 92 to 99 K/ps, with its pressure corrected to DFT's, to 45% of their starting temperature, and then to 300 K in a few ps. VASP, in r²SCAN+rVV10 without spin, then relaxed each glass's atoms and volume at 0 K. Springs kept the hot anions from pairing. So fast a quench leaves more disorder than a real glass has, and the composition may really crystallise or unmix.", "cell": "Number 5 of 6. One cell's values scatter about the glass's.", "atoms_in_the_cell": {"Al": 4, "Hf": 23, "O": 68, "Zr": 8}, "structure": {"method": "A learned potential's quench, last relaxed in r²SCAN+rVV10 by our DFT code.", "cubic_cell_side_angstrom": 10.927, "positions_angstrom": {"Al": [[7.18, 4.45, 1.72], [8.03, 10.43, 6.55], [9.19, 7.45, 3.36], [7.86, 7.55, 1.05]], "Hf": [[4.59, 3.92, 9.06], [4.05, 10.73, 1.39], [7.03, 6.23, 7.85], [2.17, 1.5, 3.48], [6.91, 9.66, 10.03], [2.54, 6.45, 9.08], [10.13, 4.28, 8.41], [9.37, 1.09, 8.85], [10.21, 2.94, 1.16], [7.22, 2.79, 6.49], [5.25, 6.57, 0.02], [3.49, 9.66, 8.69], [5.6, 1.06, 8.64], [10.02, 1.45, 4.45], [0.62, 10.03, 6.61], [1.71, 1.36, 9.49], [0.99, 4.52, 3.58], [1.62, 8.69, 0.22], [10.87, 5.98, 0.21], [3.74, 7.91, 2.71], [9.39, 8.13, 8.91], [6.87, 10.18, 3.28], [0.85, 9.42, 3.33]], "O": [[7.19, 9.77, 5.17], [0.33, 0.03, 8.47], [5.02, 9.49, 2.8], [0.85, 2.75, 4.51], [2.02, 5.62, 4.93], [8.26, 6.85, 4.87], [10.81, 1.28, 2.45], [9.46, 6.78, 1.64], [3.56, 0.82, 8.54], [4.9, 6.47, 2.11], [5.78, 6.68, 6.36], [10.57, 8.28, 7.26], [2.87, 3.02, 9.68], [5.53, 9.94, 8.44], [2.25, 7.0, 7.06], [5.53, 2.5, 10.17], [1.1, 2.32, 0.29], [6.28, 8.25, 0.37], [7.31, 7.98, 8.72], [1.89, 6.63, 0.19], [5.67, 3.5, 1.73], [1.97, 8.41, 9.19], [2.75, 3.69, 2.92], [7.42, 0.8, 9.77], [0.88, 8.53, 5.11], [7.38, 4.99, 3.38], [10.76, 7.78, 10.29], [10.42, 5.03, 6.46], [9.02, 6.13, 8.55], [3.82, 5.06, 10.69], [0.76, 5.41, 9.12], [2.45, 10.58, 10.5], [8.64, 10.03, 8.27], [5.29, 0.02, 10.75], [3.63, 5.1, 7.78], [9.73, 1.14, 10.87], [7.49, 10.62, 1.21], [0.14, 2.49, 8.64], [9.93, 3.78, 3.12], [8.58, 2.88, 8.23], [0.85, 0.19, 4.72], [5.65, 0.94, 2.46], [0.33, 9.79, 1.26], [8.12, 2.99, 1.22], [7.09, 0.87, 7.13], [4.91, 4.86, 4.63], [7.15, 5.89, 0.7], [8.56, 0.57, 3.32], [3.72, 1.71, 4.53], [3.28, 1.71, 1.58], [6.05, 5.35, 9.3], [2.52, 10.47, 2.82], [2.53, 9.87, 7.01], [3.6, 8.73, 0.82], [4.33, 7.49, 4.57], [0.84, 4.54, 1.49], [7.58, 4.8, 6.42], [8.66, 8.84, 10.84], [1.73, 7.83, 2.53], [9.02, 2.84, 5.46], [4.32, 7.5, 9.37], [7.44, 8.04, 2.79], [6.49, 2.47, 4.71], [5.47, 2.86, 7.57], [9.77, 9.13, 3.21], [9.63, 0.19, 6.11], [10.53, 6.19, 4.08], [9.86, 4.3, 10.57]], "Zr": [[9.0, 4.82, 4.79], [3.77, 6.03, 5.95], [4.98, 3.0, 3.64], [2.67, 3.53, 0.79], [9.52, 10.71, 1.53], [6.27, 6.54, 4.27], [6.58, 1.66, 0.77], [0.55, 6.77, 6.04]]}}, "density": {"method": "The volume that VASP's r²SCAN+rVV10 gave after the learned potential's quench.", "known_error": "It was 4% from the measured density (root mean square) in 45 oxide glasses and dense films.", "g_per_cm3": 7.68}, "thermal_conductivity": {"method": "Calculated by the harmonic theory of Allen and Feldman, in r²SCAN+rVV10 without spin, by our plane-wave PAW DFT code. That relaxed the cell's atoms again at its volume, to 0.003 eV/Å, and found its force constants by perturbation theory, at 500 eV and Γ. They were interpolated to 4×4×4 wavevectors, with the long-ranged forces of the Born charges. A mode's diffusivity sums its couplings to the others by the heat flux, and we gave that sum's delta function a Gaussian's standard deviation of 1.1 meV, which is four spacings of the lower half of the modes. The modes have Bose–Einstein statistics, and the structure is frozen at every temperature. Anharmonicity, the long free paths of sound waves, any electrons' heat and a film's interfaces are left out.", "known_error": "It usually reads low, and it failed its check on films. For about 55 bulk oxide glasses at room temperature, it gave a median 0.8 of the measured value, and 0.65 to 1.1 for eight in ten. About a quarter of those were measured as diffusivities, which we multiplied by our own heat capacities. For 19 oxide and nitride films the median was 0.8 too, but that range was 0.5 to 1.6, and it predicted the changes between one laboratory's films no better than assuming none. In–Zn and In–Ga–Zn oxides read 0.45 to 0.75, and no oxide of Hf or Zr could be checked. Other temperatures are nearly unchecked, and the cold values can be much lower still, as Si₃N₄'s was at 100 K.", "at_300_k_w_per_m_k": 0.811, "along_x_y_and_z_at_300_k_w_per_m_k": [0.846, 0.838, 0.75], "by_temperature_w_per_m_k": {"100 K": 0.372, "150 K": 0.531, "200 K": 0.654, "250 K": 0.745, "300 K": 0.811, "400 K": 0.894, "500 K": 0.941, "600 K": 0.969}}, "dielectric_response": {"method": "Perturbation theory in r²SCAN+rVV10 by our DFT code, on a shifted 2×2×2 mesh, with the ions' part from the harmonic modes at Γ. One soft mode can dominate that part in a cell.", "known_error": "These weren't themselves checked against measurements. In 356 oxide cells both constants were a median 2% above those of a method in VASP, whose static constant erred by about 25% against measured oxides. That one was 1.6 to 1.8 times too high for five of nine films with much La or Zr, and only 0.4 to 0.6 of the four highest measured constants, those of Nb₂O₅, SrTa₂O₆, LaLuO₃ and a bismuth borate.", "electronic_dielectric_constant": 4.18, "static_dielectric_constant": 17.3, "mean_born_charges_e": {"Al": 3.01, "Hf": 4.93, "O": -2.43, "Zr": 5.01}}, "run_times": ["r²SCAN+rVV10 relaxation, perturbation theory with a field and Allen–Feldman sums in our DFT code (103 atoms): 837 s on 16 vCPUs (AMD EPYC)."]}